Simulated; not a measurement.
{"formula": "Y3Au2Si4", "space_group": "C2/m", "property": "optical response and colour of a metal", "method": {"name": "r²SCAN", "program": "dft", "known_error": "In our tests on 21 metals, its reflectance near 633 nm missed the measured one by 4 percentage points in the median, but by 19 to 28 in copper, TiN and AuAl₂, and in an earlier test by 38 in VN."}, "notes": ["The spectrum is that of independent particles, without local fields or spin–orbit coupling. The free electrons' damping isn't calculated, but taken as 0.1 eV. The transitions between bands are smeared by 0.1 eV, and their lifetimes, which would smooth peaks and dips, are left out.", "A reflectance is a flat surface's at normal incidence, and the colour is that of its mirror reflection in daylight. They and ε are means over polarisations. The film is free-standing and has that mean ε, and the sunlight is AM1.5G. The sphere is far smaller than the wavelength, and a value for a range is a mean over photon energy.", "r²SCAN puts the filled d bands of Au too high, so any transitions from them begin too low, in a true metal by some tenths of an eV.", "The lowest plasmon is taken as the first energy at which ε₁ rises through zero with an ε₂ under 2, or under 5 if that zero is sharp. The strongest peak of energy loss can lie far higher. Over 8 eV ε₁ often grazes zero, so the plasmon can be many eV wide, and another zero could have counted. Its energy hasn't been tested against measurement."], "values": {"unscreened_plasma_energy_of_free_electrons_eV": 3.44, "least_unscreened_plasma_energy_over_polarisations_eV": 2.99, "polarisation_of_plasmon_and_onset": "in the direction in which the crystal conducts best", "lowest_plasmon_eV": 15.3, "interband_onset_eV": null, "reflectance_percent": {"450 nm": 44, "550 nm": 48, "633 nm": 49, "650 nm": 49}, "permittivity_at_633_nm": {"ε1": 3.8, "ε2": 18}, "interband_ε2": {"0.5 eV": 46, "0.75 eV": 26, "1 eV": 21, "1.25 eV": 19, "1.5 eV": 17, "2 eV": 17, "3 eV": 12, "5 eV": 9.5}, "colour_CIELAB": {"L*": 75, "a*": 0, "b*": 4, "C*": 4}, "sunlight_absorbed_by_an_opaque_piece_percent": 49, "daylight_through_a_10_nm_film_percent": 28, "width_of_hyperbolic_range_eV": 0.0, "absorption_of_a_small_sphere_in_water_um2_per_um3": {"400 to 700 nm": 16, "700 to 1350 nm": 6.5}, "mean_interband_ε2_from_800_to_2500_nm": 24}, "structure": {"cell": {"a": 10.805, "b": 4.189, "c": 8.185, "beta": 101.46}, "sites": [["Y", "2a", 0, 0, 0], ["Y", "4i", 0.3357, 0, 0.3288], ["Au", "4i", 0.3883, 0, 0.7205], ["Si", "4i", 0.0545, 0, 0.3912], ["Si", "4i", 0.2765, 0, 0.9466]], "relaxed_in": "r²SCAN", "starting_structure": "a calculated one from the Open Quantum Materials Database"}, "ground_state": {"method": "r²SCAN", "program": "dft", "energy_above_hull_meV_per_atom": 0, "magnetic_order": "none"}, "notes_on_the_results": {"notes": ["The free electrons' plasma energy is 3.44 eV (4.0 along b, 3.3 at 16° from a and 3.0 at 27° from c). The plasmon is given for light polarised in the direction in which the crystal conducts best. That polarisation's ε₁ first rises through zero at 2.32 eV, but with an ε₂ of 13 that is too damped to count as a plasmon. The lowest zero that is sharp, or has little loss, is the plasmon at 15.30 eV.", "For light polarised in the direction in which the crystal conducts best, the ε₂ of the transitions between bands is already over 1 at 0.3 eV, the lowest energy that is looked at, so no onset is given. A clear window, in which it stays under 1 just above the plasmon, is looked for only where the plasmon lies under 5 eV.", "At 633 nm, by axis, ε is −1.4 + 16i along b, 3.7 + 24i at 21° from c and 9.2 + 13i at 32° from a. Depending on the polarisation, the reflectance runs from 40 to 55%, a contrast of 14 points by the unrounded values.", "The absorption of a small sphere of it in water has no strong, clear peak between 0.5 and 5 eV, but rises to 51 μm² per μm³ by 5 eV. The sphere's plasmon needs ε₁ near −3.5 and a small ε₂.", "From 4.10 eV to 6.48 eV, ε₁ is negative for one polarisation and positive for another, and that is the widest of several such stretches. But to count as hyperbolic it has to be larger in size than ε₂ in both, and no such range is 0.05 eV wide. Within that stretch it comes nearest at 6.16 eV, where ε is −3.3 + 6.9i along b and 0.84 + 6.8i at 42° from a."]}, "run_times": {"this_property": ["r²SCAN single point with independent-particle optics (9 atoms, 384 k-points, 68 empty bands, k·p interpolation between the k-points): 11 min on 16 vCPUs (AMD EPYC)."]}}